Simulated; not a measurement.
{"formula": "Zr5CS5", "space_group": "C2/m", "property": "relaxed structure and formation energy", "method": {"name": "r²SCAN", "program": "dft", "known_error": "On compounds other than oxides and halides in our tests, it missed measured formation enthalpies by 0.06 eV per atom and volumes by 1.6% on average. Its competing phases and elements may have used any of our builds. Put on one zero, their energies agreed within 0.13 meV per atom in nine of ten, but about one magnetic run in fifty ended in another state."}, "notes": ["A learned potential took the relaxation's first steps, and DFT finished it. No distortion of lower symmetry was looked for, except any that an order of spins or orbitals brings, so the crystal may be unstable against one.", "The hull is built from a list of measured and predicted phases of these elements, in the same method. Most of those were relaxed by a learned potential and then loosely by DFT, which in a few left the potential's cell as it was.", "In our tests the cohesive energies of 22 transition metals missed by 0.4 eV per atom on average, and a compound carries its elements' errors in proportion.", "The states at the Fermi level are averaged over about 0.1 eV.", "A label such as Zr1 counts that element's sites, in the structure's order.", "Our list of phases has no other structure of this formula, so none was compared."], "values": {"formation_energy_eV_per_atom": -1.689, "energy_above_hull_meV_per_atom": 62, "cohesive_energy_eV_per_atom": 6.31, "band_gap_eV": 0.0, "states_at_fermi_level_per_eV_per_atom": 0.28, "unenhanced_sommerfeld_coefficient_mJ_per_K2_per_mol_of_atoms": 0.67, "density_g_per_cm3": 5.16, "volume_Å3_per_atom": 18.38, "magnetic_order": "none", "dimensions_of_bonding": 3, "is_polar": false, "nearest_neighbours_Å": {"Zr–C": 2.23, "Zr–S": 2.56}, "neighbours": {"Zr1": "2 C at 2.55 Å and 4 S at 2.61 Å [ZrC₂S₄ octahedron]", "Zr2 and Zr3": "1 C at 2.23 to 2.27 Å, 5 S at 2.56 to 2.85 Å and 2 Zr at 3.18 to 3.19 Å [ZrCS₅ octahedron, uneven bonds, angles 82 to 98°]", "C": "6 Zr (2 at 2.23, 2 at 2.27 and 2 at 2.55 Å)", "S1": "4 Zr (2 at 2.56 and 2 at 2.61 Å)", "S2": "5 Zr (2 at 2.58, 2 at 2.61 and 1 at 2.64 Å)", "S3": "5 Zr at 2.58 to 2.85 Å"}, "lowest_mixture_of_other_formulas": [{"formula": "Zr2S3", "space_group": "C2/m", "share_of_atoms": 0.455, "formation_energy_eV_per_atom": -1.866, "structure_is_by_analogy": true}, {"formula": "Zr2CS", "space_group": "P6_3/mmc", "share_of_atoms": 0.364, "formation_energy_eV_per_atom": -1.552, "structure_is_from": "the Materials Project"}, {"formula": "ZrS", "space_group": "P-6m2", "share_of_atoms": 0.182, "formation_energy_eV_per_atom": -1.859, "structure_is_by_analogy": true}], "energy_above_that_mixture_meV_per_atom": 62}, "structure": {"cell": {"a": 11.489, "b": 5.108, "c": 7.27, "beta": 108.61}, "sites": [["Zr", "2a", 0, 0, 0], ["Zr", "4i", 0.3509, 0, 0.1434], ["Zr", "4i", 0.3571, 0, 0.7073], ["C", "2b", 0, 0.5, 0], ["S", "2d", 0, 0.5, 0.5], ["S", "4i", 0.1631, 0, 0.8196], ["S", "4i", 0.1749, 0, 0.3343]], "relaxed_in": "r²SCAN", "before_relaxation": {"source": "a calculated one from the Alexandria database", "space_group": "C2/m", "cell": {"a": 11.458, "b": 5.117, "c": 7.315, "beta": 108.63}, "sites": [["Zr", "2a", 0, 0, 0], ["Zr", "4i", 0.3467, 0, 0.1402], ["Zr", "4i", 0.357, 0, 0.7075], ["C", "2b", 0, 0.5, 0], ["S", "2d", 0, 0.5, 0.5], ["S", "4i", 0.1599, 0, 0.8127], ["S", "4i", 0.1742, 0, 0.3362]]}}, "notes_on_the_results": {"notes": ["Through its 2 C and 4 S, Zr1 shares edges with 10 Zr, and corners with 6 Zr (Zr–C/S–Zr 169 to 180°). Through its 1 C and 5 S, Zr2 shares edges with 10 Zr, and corners with 4 Zr (Zr–C/S–Zr 164 to 180°). Through its 1 C and 5 S, Zr3 shares edges with 9 Zr, and corners with 6 Zr (Zr–C/S–Zr 162 to 180°).", "The formation energy is relative to ω-Zr (lower in r²SCAN than its usual form), graphite and orthorhombic S₈.", "No lower state came from starting with parallel spins."]}, "run_times": {"relaxation_and_ground_state": ["The learned potential PET-MAD, first guess at the structure, which DFT may not use (11 atoms): 12 s on 4 vCPUs (Intel Xeon).", "r²SCAN single point, 2 runs (11 atoms): 11 s (200 k-points, light settings) and 17 s (50 k-points, spin-polarised) on 4 vCPUs (AMD EPYC).", "r²SCAN single point, 3 runs (11 atoms): from 10 s to 11 s (both of those: 200 k-points, spin-polarised, light settings) on 16 vCPUs (AMD EPYC), summing to 32 s.", "r²SCAN relaxation (11 atoms, 200 k-points, 6 steps): 12 s on 16 vCPUs (AMD EPYC).", "r²SCAN single point with band energies (11 atoms, 240 k-points, bands at 282 k-points): 16 s on 16 vCPUs (AMD EPYC).", "Together these used 19 vCPU-minutes."]}}